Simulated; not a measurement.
{"material": "amorphous Zr₀.₆Al₀.₄O₁.₈ on monolayer MoS₂", "family": "amorphous insulators on monolayer channels", "design": {"channel": "MoS2", "host": "Zr", "guest": "Al", "share": 0.4, "nitrogen": 0}, "what": "one periodic stack of amorphous Zr₀.₆Al₀.₄O₁.₈ and monolayer MoS₂, with two interfaces", "formula": "Al16Mo12Zr24H8O76S24", "method": "A stack is periodic, with one perfect trigonal prismatic sheet of 12 formula units between the two faces of a film of the insulator. The film was melted and quenched alone by the learned potential PET-MAD, with every mass set to 25 u, and four hydrogens on each face, which extra anions balance (two H₂O in an oxide). Restraints kept it within 21 Å, the anions apart, and each hydrogen on an anion near its face. That potential, with D3's dispersion, laid the sheet on the film and set the stack's height. Then r²SCAN+rVV10 relaxed its atoms for up to about eight steps at Γ, and r²SCAN at one other k-point lined up the sheet and the film's middle by the potentials at their atoms. The insulator's edges are medians over 6 cells of the glass alone, which PET-MAD quenched and r²SCAN relaxed. They are from PBE0 with 1/ε∞ of exact exchange, in one snapshot of PET-MAD's zero-point and 300 K vibrations. The sheet is cut from the 2H crystal, as r²SCAN+rVV10 relaxes that. Its edges are the free sheet's in HSE06, each moved as spin–orbit coupling moves r²SCAN's. The code is our DFT code, but for the crystal, the spin–orbit shifts and the glass's ε∞, which are VASP's.", "check_against_measurements": {"summary": "This method failed its check, against 20 barriers for holes by photoemission on MoS₂ and WS₂ of one or more layers. A change of insulator was 1.31 eV off (root mean square), where 0.5 was allowed and predicting no change gives 1.28. The values were 1.0 eV off, and the worst, one each of TiO₂ and ZnO, 2.5 eV. Three changes of channel on silica were 0.95 eV off, against 0.57. Six conduction edges by internal photoemission were from 0.4 eV too low to 1.4 eV too high. These figures are from before hydrogen was tethered to the anions in the melt. The channel's gap, which the barrier for electrons subtracts, is unchecked, as are the density, the permittivity and the bonds.", "properties": {}}, "caveats": ["The barriers rest on the dipoles of the film's faces, which the potential and the assumed amount of hydrogen set, and the standard errors leave that out. The potential feels no long-range field, and nothing keeps a film unpolarised. So a stack's barriers are for the film's middle, between faces whose own can differ by 2 eV. An insulator that is grown on a sheet may meet it quite differently, and its screening of the sheet's gap isn't included.", "A stack has a gap if r²SCAN gives it over 0.3 eV at its one k-point. The others are averaged in, and the mean is unsound if they are the majority.", "By our own rule, a cell is partly crystallised if its cations' strongest Bragg peak is over half a perfect crystal's. Glassy ones have 0.15 to 0.4 of it, and some lie between.", "The hybrid's gaps of these glasses can miss those of real films by about 2 eV either way. Silica's is 9.9 eV against a measured 8.9 (Afanas'ev and Stesmans, 2000).", "The quick quench leaves defects in some films, such as molecules of water, or silicon with under four anions."], "against_photoemission": "This very pair wasn't compared. In the check's ZrO₂ on monolayer MoS₂, the barrier for holes is 1.51 eV below one group's measured value. In the check's ZrO₂ on multilayer MoS₂, the barrier for holes is 0.23 eV above one group's measured value. Those two groups' measurements conflict by about 1.7 eV, once the calculated change with thickness is allowed for. This design may miss by another amount.", "this_stack": {"electron_barrier_ev": 2.207, "hole_barrier_ev": 1.786, "r2scan_gap_at_one_k_point_ev": 2.139}, "mean_of_all_stacks": {"electron_barrier_ev": 2.16, "hole_barrier_ev": 1.831, "percent_with_a_gap": 100.0}, "partly_crystallised": false, "strongest_bragg_peak_of_the_cations": 0.217, "closest_pair_across_without_hydrogen": {"atoms": "S–O", "angstrom": 3.04}, "hydrogens_on_no_anion": 0, "oxygens_with_two_or_more_hydrogens": 2, "quench_ps": 14.1, "structure_from_learned_potential": {"lattice_angstrom": [[11.0, 0.0, 0.0], [-5.5, 9.526, 0.0], [0.0, 0.0, 25.399]], "sites_fractional": [["Mo", 0.1713, 0.6747, 0.061], ["S", 0.8343, 0.3404, 0.0012], ["S", 0.8358, 0.3421, 0.1235], ["Mo", 0.3349, 0.0069, 0.0617], ["S", 0.0022, 0.6742, 0.0001], ["S", 0.0042, 0.6766, 0.12], ["Mo", 0.1692, 0.1743, 0.0618], ["S", 0.8341, 0.8412, 0.0004], ["S", 0.8361, 0.8411, 0.1229], ["Mo", 0.3355, 0.5077, 0.062], ["S", 0.002, 0.1741, 0.0011], ["S", 0.0024, 0.1744, 0.1232], ["Mo", 0.5018, 0.8407, 0.062], ["S", 0.1692, 0.5068, 0.0004], ["S", 0.1698, 0.509, 0.123], ["Mo", 0.5015, 0.3409, 0.0621], ["S", 0.1699, 0.009, 0.0001], ["S", 0.1683, 0.0074, 0.1227], ["Mo", 0.6687, 0.6746, 0.0619], ["S", 0.3357, 0.3412, 0.0008], ["S", 0.3351, 0.3412, 0.1232], ["Mo", 0.8351, 0.0072, 0.0621], ["S", 0.502, 0.6744, 0.0008], ["S", 0.502, 0.6746, 0.1233], ["Mo", 0.6684, 0.174, 0.0625], ["S", 0.3368, 0.8417, 0.0003], ["S", 0.3353, 0.8409, 0.1229], ["Mo", 0.8341, 0.507, 0.0615], ["S", 0.5024, 0.1746, 0.001], ["S", 0.5007, 0.1738, 0.1233], ["Mo", 0.0022, 0.8431, 0.0607], ["S", 0.6675, 0.5075, 0.0007], ["S", 0.6685, 0.5082, 0.1232], ["Mo", 0.0025, 0.3414, 0.0621], ["S", 0.6687, 0.008, 0.0011], ["S", 0.6684, 0.007, 0.1234], ["Al", 0.3231, 0.7904, 0.3281], ["Al", 0.5251, 0.7629, 0.4876], ["O", 0.2406, 0.7652, 0.269], ["O", 0.5396, 0.3859, 0.6432], ["O", 0.9605, 0.2201, 0.5837], ["O", 0.1151, 0.6506, 0.4276], ["O", 0.4353, 0.1212, 0.543], ["O", 0.9726, 0.1918, 0.787], ["O", 0.0205, 0.5136, 0.785], ["O", 0.0962, 0.4767, 0.2629], ["O", 0.0493, 0.3411, 0.6945], ["Al", 0.9751, 0.1618, 0.721], ["O", 0.2094, 0.158, 0.5248], ["O", 0.7512, 0.8505, 0.7068], ["Al", 0.2477, 0.5052, 0.2944], ["O", 0.229, 0.9017, 0.4843], ["O", 0.8922, 0.1308, 0.4684], ["O", 0.8183, 0.1202, 0.6854], ["Zr", 0.2696, 0.4885, 0.6846], ["O", 0.985, 0.6361, 0.3255], ["O", 0.0504, 0.8636, 0.3976], ["Al", 0.2441, 0.966, 0.418], ["Zr", 0.2909, 0.8867, 0.6541], ["O", 0.0174, 0.3549, 0.3972], ["O", 0.1912, 0.4943, 0.6023], ["Zr", 0.0994, 0.1717, 0.4606], ["O", 0.7562, 0.8394, 0.3816], ["Al", 0.8794, 0.6924, 0.2887], ["O", 0.7398, 0.9174, 0.5909], ["O", 0.4463, 0.6676, 0.43], ["Zr", 0.9107, 0.3171, 0.8139], ["O", 0.9238, 0.3156, 0.8908], ["O", 0.4773, 0.4749, 0.364], ["O", 0.8731, 0.6586, 0.7323], ["Zr", 0.1788, 0.322, 0.5726], ["O", 0.6677, 0.1364, 0.4953], ["Zr", 0.5674, 0.5531, 0.5929], ["Al", 0.0123, 0.2449, 0.3435], ["O", 0.5801, 0.3823, 0.754], ["Zr", 0.714, 0.4838, 0.6955], ["Zr", 0.827, 0.2743, 0.4376], ["O", 0.1875, 0.3272, 0.3165], ["O", 0.4515, 0.069, 0.4348], ["O", 0.5068, 0.8731, 0.3381], ["O", 0.5445, 0.9727, 0.7301], ["O", 0.275, 0.6127, 0.3542], ["O", 0.7211, 0.239, 0.7854], ["Zr", 0.779, 0.08, 0.5425], ["Zr", 0.7886, 0.5402, 0.497], ["O", 0.0382, 0.0515, 0.6986], ["O", 0.119, 0.8324, 0.7005], ["O", 0.6245, 0.3928, 0.5491], ["O", 0.7344, 0.6414, 0.6469], ["O", 0.311, 0.9291, 0.3592], ["Zr", 0.1278, 0.9391, 0.5529], ["Zr", 0.2164, 0.5197, 0.4354], ["Zr", 0.9082, 0.8244, 0.6822], ["O", 0.2558, 0.352, 0.4205], ["Al", 0.8286, 0.8449, 0.5522], ["O", 0.8269, 0.585, 0.4169], ["Al", 0.1421, 0.7147, 0.4945], ["O", 0.1309, 0.3506, 0.4972], ["O", 0.7153, 0.2976, 0.3798], ["O", 0.392, 0.3975, 0.5505], ["O", 0.2357, 0.6674, 0.689], ["Zr", 0.5437, 0.082, 0.366], ["O", 0.4283, 0.0893, 0.8176], ["Al", 0.4022, 0.3321, 0.7658], ["O", 0.2334, 0.6241, 0.5062], ["Al", 0.9981, 0.6812, 0.392], ["O", 0.4878, 0.657, 0.5427], ["O", 0.7045, 0.8857, 0.486], ["O", 0.237, 0.2934, 0.6469], ["O", 0.3432, 0.4446, 0.7461], ["Al", 0.2175, 0.1373, 0.6764], ["O", 0.9531, 0.8565, 0.6023], ["O", 0.8752, 0.1904, 0.3002], ["Zr", 0.5259, 0.6863, 0.3495], ["O", 0.3769, 0.2842, 0.8332], ["O", 0.4507, 0.0856, 0.6642], ["O", 0.702, 0.0671, 0.3989], ["Zr", 0.3502, 0.6948, 0.58], ["O", 0.4619, 0.8666, 0.5172], ["Zr", 0.0468, 0.6237, 0.7213], ["O", 0.9856, 0.6995, 0.5183], ["Zr", 0.4356, 0.2857, 0.5015], ["O", 0.483, 0.2393, 0.3432], ["O", 0.2571, 0.1337, 0.4227], ["O", 0.4304, 0.6055, 0.2833], ["O", 0.2144, 0.0807, 0.3038], ["Al", 0.7776, 0.9749, 0.426], ["Al", 0.9368, 0.9113, 0.3615], ["Al", 0.0764, 0.6207, 0.2685], ["O", 0.3303, 0.1726, 0.7301], ["O", 0.9928, 0.0902, 0.3811], ["Zr", 0.6476, 0.4433, 0.3704], ["O", 0.9471, 0.8701, 0.2968], ["O", 0.2176, 0.8032, 0.5829], ["O", 0.7264, 0.6659, 0.5377], ["O", 0.8685, 0.4129, 0.4933], ["Zr", 0.6442, 0.9279, 0.6741], ["O", 0.7138, 0.5926, 0.3143], ["O", 0.6963, 0.288, 0.6795], ["O", 0.9712, 0.9594, 0.5103], ["Zr", 0.5596, 0.2292, 0.6097], ["Zr", 0.3171, 0.2735, 0.3581], ["Al", 0.4809, 0.0252, 0.4981], ["O", 0.9371, 0.6332, 0.2331], ["O", 0.7099, 0.1738, 0.5964], ["O", 0.2209, 0.0316, 0.6235], ["Zr", 0.5495, 0.156, 0.7422], ["O", 0.5813, 0.4098, 0.4501], ["O", 0.4466, 0.6076, 0.6402], ["Zr", 0.8862, 0.3037, 0.6442], ["O", 0.4614, 0.8603, 0.6292], ["O", 0.9204, 0.5027, 0.6632], ["H", 0.1169, 0.0143, 0.2917], ["H", 0.9013, 0.2557, 0.2713], ["H", 0.2523, 0.0188, 0.3121], ["H", 0.9396, 0.6525, 0.1957], ["H", 0.4051, 0.1672, 0.8297], ["H", 0.2883, 0.2592, 0.8491], ["H", 0.3375, 0.0068, 0.8132], ["H", 0.9431, 0.2645, 0.9168]]}, "structure_after_r2scan": {"lattice_angstrom": [[11.0, 0.0, 0.0], [-5.5, 9.526, 0.0], [0.0, 0.0, 25.399]], "sites_fractional": [["Mo", 0.2005, 0.725, 0.0626], ["S", 0.865, 0.392, 0.0022], ["S", 0.8659, 0.3922, 0.1251], ["Mo", 0.3656, 0.058, 0.0631], ["S", 0.0324, 0.7249, 0.0014], ["S", 0.0344, 0.7271, 0.1228], ["Mo", 0.1992, 0.2252, 0.0633], ["S", 0.865, 0.8921, 0.0016], ["S", 0.866, 0.8915, 0.1247], ["Mo", 0.3657, 0.5582, 0.0632], ["S", 0.032, 0.2251, 0.0021], ["S", 0.0325, 0.2254, 0.1249], ["Mo", 0.5326, 0.8917, 0.0633], ["S", 0.199, 0.5575, 0.0015], ["S", 0.1996, 0.5589, 0.1247], ["Mo", 0.5321, 0.3914, 0.0634], ["S", 0.1997, 0.0593, 0.0014], ["S", 0.1988, 0.0583, 0.1246], ["Mo", 0.699, 0.7251, 0.0632], ["S", 0.3659, 0.3915, 0.0018], ["S", 0.3654, 0.3915, 0.1249], ["Mo", 0.8654, 0.0583, 0.0635], ["S", 0.5323, 0.7249, 0.0017], ["S", 0.5324, 0.7249, 0.1248], ["Mo", 0.6991, 0.2253, 0.0636], ["S", 0.3667, 0.892, 0.0015], ["S", 0.3658, 0.8913, 0.1246], ["Mo", 0.8652, 0.558, 0.0631], ["S", 0.5328, 0.2251, 0.0019], ["S", 0.5317, 0.2244, 0.1249], ["Mo", 0.0325, 0.893, 0.0626], ["S", 0.6985, 0.5579, 0.0017], ["S", 0.6987, 0.5585, 0.1247], ["Mo", 0.0323, 0.3923, 0.0634], ["S", 0.6992, 0.0589, 0.002], ["S", 0.6989, 0.0581, 0.125], ["Al", 0.3153, 0.7832, 0.3346], ["Al", 0.5071, 0.7345, 0.4865], ["O", 0.2188, 0.7814, 0.2809], ["O", 0.5444, 0.3633, 0.636], ["O", 0.9603, 0.1953, 0.584], ["O", 0.0987, 0.6433, 0.425], ["O", 0.424, 0.085, 0.5459], ["O", 0.9675, 0.1782, 0.7912], ["O", 0.016, 0.4966, 0.7852], ["O", 0.0975, 0.4933, 0.2587], ["O", 0.0429, 0.3191, 0.6957], ["Al", 0.9705, 0.1444, 0.7257], ["O", 0.1897, 0.1317, 0.5182], ["O", 0.7373, 0.8381, 0.708], ["Al", 0.2424, 0.5066, 0.2905], ["O", 0.201, 0.8876, 0.4838], ["O", 0.8926, 0.1, 0.4618], ["O", 0.8156, 0.1025, 0.6904], ["Zr", 0.2582, 0.4704, 0.6844], ["O", 0.951, 0.6181, 0.3258], ["O", 0.0341, 0.8566, 0.3944], ["Al", 0.2138, 0.9494, 0.4191], ["Zr", 0.2811, 0.8716, 0.653], ["O", 0.0092, 0.3392, 0.3956], ["O", 0.1808, 0.4698, 0.6002], ["Zr", 0.1049, 0.1784, 0.4522], ["O", 0.7602, 0.8501, 0.3767], ["Al", 0.8584, 0.6882, 0.2882], ["O", 0.7174, 0.872, 0.5969], ["O", 0.435, 0.6491, 0.4263], ["Zr", 0.8981, 0.3012, 0.8142], ["O", 0.8983, 0.2996, 0.8917], ["O", 0.4621, 0.4569, 0.3569], ["O", 0.864, 0.6366, 0.7324], ["Zr", 0.1777, 0.3017, 0.5697], ["O", 0.6873, 0.116, 0.5029], ["Zr", 0.5399, 0.5262, 0.5959], ["Al", 0.0149, 0.246, 0.3377], ["O", 0.5766, 0.368, 0.7484], ["Zr", 0.712, 0.4647, 0.6904], ["Zr", 0.8237, 0.2568, 0.4389], ["O", 0.1859, 0.3287, 0.3079], ["O", 0.4743, 0.0956, 0.4458], ["O", 0.499, 0.8601, 0.3395], ["O", 0.527, 0.9571, 0.7262], ["O", 0.256, 0.6005, 0.3522], ["O", 0.7127, 0.2242, 0.7816], ["Zr", 0.7918, 0.0357, 0.5443], ["Zr", 0.7708, 0.5169, 0.4963], ["O", 0.0352, 0.0363, 0.7022], ["O", 0.1198, 0.818, 0.705], ["O", 0.6208, 0.3429, 0.54], ["O", 0.7131, 0.6253, 0.6495], ["O", 0.3149, 0.9182, 0.3741], ["Zr", 0.1094, 0.9203, 0.5546], ["Zr", 0.2077, 0.5144, 0.4319], ["Zr", 0.8953, 0.8078, 0.6902], ["O", 0.2474, 0.3482, 0.4119], ["Al", 0.8131, 0.7921, 0.5721], ["O", 0.8077, 0.5814, 0.4181], ["Al", 0.1218, 0.7001, 0.4933], ["O", 0.1319, 0.3434, 0.4947], ["O", 0.7102, 0.2936, 0.3844], ["O", 0.3877, 0.3607, 0.5494], ["O", 0.2231, 0.644, 0.6865], ["Zr", 0.5321, 0.0772, 0.3718], ["O", 0.4215, 0.0743, 0.8171], ["Al", 0.4018, 0.323, 0.7646], ["O", 0.2136, 0.6097, 0.5035], ["Al", 0.9765, 0.6709, 0.3917], ["O", 0.4574, 0.6219, 0.5404], ["O", 0.684, 0.8572, 0.484], ["O", 0.2349, 0.2788, 0.6456], ["O", 0.3379, 0.431, 0.745], ["Al", 0.2127, 0.1228, 0.6765], ["O", 0.9492, 0.8127, 0.6141], ["O", 0.8693, 0.1851, 0.2985], ["Zr", 0.53, 0.6766, 0.3442], ["O", 0.3881, 0.2834, 0.8323], ["O", 0.4374, 0.0732, 0.6612], ["O", 0.6882, 0.0565, 0.4018], ["Zr", 0.3278, 0.6745, 0.5779], ["O", 0.4454, 0.8429, 0.5132], ["Zr", 0.041, 0.6071, 0.7218], ["O", 0.9653, 0.685, 0.5186], ["Zr", 0.4273, 0.245, 0.4971], ["O", 0.4757, 0.2277, 0.3429], ["O", 0.2595, 0.1289, 0.4202], ["O", 0.4251, 0.6094, 0.2797], ["O", 0.2118, 0.0646, 0.2956], ["Al", 0.7515, 0.9523, 0.4271], ["Al", 0.9365, 0.9194, 0.3556], ["Al", 0.0639, 0.6263, 0.2715], ["O", 0.3273, 0.161, 0.73], ["O", 0.0294, 0.1042, 0.3688], ["Zr", 0.6347, 0.4345, 0.3722], ["O", 0.9413, 0.8683, 0.292], ["O", 0.2011, 0.7826, 0.5821], ["O", 0.7038, 0.6294, 0.5432], ["O", 0.8712, 0.4089, 0.4883], ["Zr", 0.6354, 0.9186, 0.6709], ["O", 0.6949, 0.6078, 0.3186], ["O", 0.6911, 0.2641, 0.676], ["O", 0.9332, 0.937, 0.5333], ["Zr", 0.5642, 0.2013, 0.6056], ["Zr", 0.3021, 0.2574, 0.3513], ["Al", 0.5005, 0.016, 0.5016], ["O", 0.9224, 0.6316, 0.2334], ["O", 0.6991, 0.1128, 0.6037], ["O", 0.2063, 0.015, 0.6227], ["Zr", 0.5369, 0.1405, 0.7393], ["O", 0.563, 0.4001, 0.4485], ["O", 0.4333, 0.591, 0.6407], ["Zr", 0.8807, 0.2758, 0.645], ["O", 0.4447, 0.8393, 0.6272], ["O", 0.9142, 0.4797, 0.6637], ["H", 0.1114, 0.9991, 0.2858], ["H", 0.8841, 0.2406, 0.2673], ["H", 0.2519, 0.0033, 0.2934], ["H", 0.9308, 0.6579, 0.1967], ["H", 0.4029, 0.1524, 0.8302], ["H", 0.3167, 0.2845, 0.8534], ["H", 0.3292, 0.9927, 0.8135], ["H", 0.9184, 0.2442, 0.9156]]}, "definitions": "The barrier for holes is the channel's valence edge less the insulator's, and that for electrons is the insulator's conduction edge less the channel's. By our own rule, the glass's valence edge passes over one filled level for every 20 anions, which in oxides usually puts it 0.2 to 0.7 eV under the highest, and with nitrogen can put it further. Its conduction edge passes over up to as many empty levels that are spread over fewer than ten atoms.", "run_times": ["r²SCAN and HSE06 on the channel in our DFT code, 2 runs (3 to 12 atoms): 8 to 30 s each on 16 vCPUs (AMD EPYC, Intel Xeon).", "melt, quench and vibrations of the glass with PET-MAD, 6 runs (112 atoms): 2,454 to 3,212 s each on 4 vCPUs (AMD EPYC).", "r²SCAN relaxation of the glass in our DFT code, 6 runs (112 atoms): 98 to 473 s each on 16 vCPUs (AMD EPYC, Intel Xeon).", "levels of the glass in our DFT code, once with HSE06 and twice with dielectric-dependent PBE0, 6 runs (112 atoms): 279 to 484 s each on 16 vCPUs (AMD EPYC, Intel Xeon).", "melt and quench of the film with PET-MAD, 16 runs (124 atoms): 737 to 2,290 s each on 4 vCPUs (AMD EPYC, Intel Xeon).", "relaxation of the sheet on the film with PET-MAD and D3, 16 runs (160 atoms): 459 to 663 s each on 4 vCPUs (AMD EPYC).", "r²SCAN+rVV10 relaxation of the stack in our DFT code, 16 runs (160 atoms): 52 to 189 s each on 16 vCPUs (AMD EPYC, Intel Xeon)."]}